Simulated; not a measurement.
{"formula": "Bi2MoO6", "space_group": "Pca2_1", "property": "quasiparticle band gap", "method": {"name": "G₀W₀ from r²SCAN, without phonons or spin–orbit coupling, but for the values that name the coupling", "program": "dft", "known_error": "In our tests on 47 oxides of early transition metals, G₀W₀ from r²SCAN was nearly always too wide: by 0.3 eV on average against ten band gaps, and by 1.2 against 37 edges of absorption. With Ti, V or Cr that is probably partly because our basis is incomplete."}, "notes": ["For the gap with spin–orbit coupling, each band edge is moved as the coupling moves it in r²SCAN.", "Excitons absorb light below this gap: by some tens of meV in a covalent semiconductor, by up to several tenths of an eV in an oxide, and by 1 to 4 eV where molecular ions or separate groups, such as NO₂⁻ or VO₄³⁻, hold them.", "The DFT code gives the quasiparticle levels, and our own scripts extrapolate them in plane waves and k-points and interpolate them onto a denser mesh of k-points.", "Coordinates of k are in the reciprocal axes of the conventional cell."], "caution": "The crystal's structure or ground state is in some doubt; see the notes after the results.", "structure": {"cell": {"a": 5.54, "b": 16.318, "c": 5.551}, "sites": [["Bi", "4a", 0.0256, 0.0772, 0.0126], ["Bi", "4a", 0.0234, 0.5771, 0.5], ["Mo", "4a", 0.0073, 0.7496, 0.9806], ["O", "4a", 0.0723, 0.6431, 0.8836], ["O", "4a", 0.0816, 0.1445, 0.4004], ["O", "4a", 0.1973, 0.272, 0.7145], ["O", "4a", 0.2228, 0.7713, 0.6375], ["O", "4a", 0.2352, -0.0003, 0.7257], ["O", "4a", 0.2356, 0.4997, 0.211]], "relaxed_in": "r²SCAN", "starting_structure": "a measured one from the Crystallography Open Database"}, "values": {"band_gap_eV": 3.62, "gap_type": "indirect, but nearly direct", "valence_top_at": "Γ", "conduction_bottom_at": "near k = (0.2, 0, 0)", "least_direct_gap_eV": 3.68, "least_direct_gap_at": "Γ", "numerical_error_eV": 0.06, "quasiparticle_weight_at_valence_top": 0.75, "quasiparticle_weight_at_conduction_bottom": 0.77, "gap_between_the_same_states_in_r²SCAN_eV": 2.39, "gap_between_the_same_states_with_bare_exchange_eV": 11.4, "band_gap_with_spin_orbit_eV": 3.62, "least_direct_gap_with_spin_orbit_eV": 3.66}, "measured": ["Measured: band gap 2.7 eV (aurivillius).", "Measured: optical gap 2.77 eV (indirect-gap Tauc analysis, UV-Vis DRS Tauc plot).", "Measured: optical gap 2.7 eV (orthorhombic Aurivillius, approximate)."], "ground_state": {"method": "r²SCAN", "program": "dft", "energy_above_hull_meV_per_atom": 0, "band_gap_eV": 2.39, "band_gap_with_spin_orbit_eV": 2.39, "magnetic_order": "none"}, "notes_on_the_results": {"notes": ["At their nearest, the two edges' k-points lie 0.23 Å⁻¹ apart.", "On 12 k-points, with the screening and the empty bands cut off at 100 eV, G₀W₀'s gap is an unconverged 3.49 eV. Extrapolating the mesh, from 4 and 12 points, changes that by +0.01 eV. Extrapolating the basis, by runs with harder PAW files and cutoffs of up to 260 eV on a coarser mesh, and by a remainder that is fitted to higher cutoffs in small cells, changes it by +0.12 eV. An edge lies between the mesh's points, where the correction is interpolated. The numerical error is about ±0.06 eV, mostly from the basis.", "Spin–orbit coupling changes r²SCAN's gap by under 0.02 eV.", "The remaining notes are on the crystal's structure and ground state.", "Only estimates put some other structures of this formula higher, so one may still be lower. They rest partly on a stored DFT result in the DFT code's r²SCAN+rVV10, shifted by a fit to the scale of the DFT code's r²SCAN, and partly on a structure that a learned potential relaxed, and DFT didn't."]}, "run_times": {"this_property": ["G₀W₀@r²SCAN quasiparticle energies with their ground state, 3 runs (36 atoms): from 44 s (2 k-points, 1,299 bands, 100 eV screening cutoff) to 2.5 min (4 k-points, 1,299 bands, 100 eV screening cutoff) on 4 vCPUs, summing to 5.6 min.", "G₀W₀@r²SCAN quasiparticle energies with their ground state, 2 runs (36 atoms): 70 s (2 k-points, 2,607 bands, 165 eV screening cutoff) and 2.6 min (12 k-points, 1,299 bands, 100 eV screening cutoff) on 16 vCPUs (AMD EPYC).", "G₀W₀@r²SCAN quasiparticle energies with their ground state (36 atoms, 2 k-points, 4,969 bands, 260 eV screening cutoff): 3.3 min on 60 vCPUs (Intel Xeon).", "r²SCAN single point with band energies (36 atoms, 18 k-points, bands at 5 k-points): 28 s on 4 vCPUs (AMD EPYC).", "r²SCAN+SOC single point with band energies (36 atoms, 18 k-points, with a search for the band edges over many further k-points): 83 s on 16 vCPUs (AMD EPYC).", "r²SCAN single point with band energies (36 atoms, 18 k-points, bands at 2 k-points): 41 s on 4 vCPUs (Intel Xeon).", "Together these used 5.1 vCPU-hours."]}}